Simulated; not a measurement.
{"formula": "CuZnGa3", "space_group": "P-1", "property": "optical response and colour of a metal", "method": {"name": "r²SCAN", "program": "dft", "known_error": "In our tests on 21 metals, its reflectance near 633 nm missed the measured one by 4 percentage points in the median, but by 19 to 28 in copper, TiN and AuAl₂, and in an earlier test by 38 in VN."}, "notes": ["The spectrum is that of independent particles, without local fields or spin–orbit coupling. The free electrons' damping isn't calculated, but taken as 0.1 eV. The transitions between bands are smeared by 0.1 eV, and their lifetimes, which would smooth peaks and dips, are left out.", "A reflectance is a flat surface's at normal incidence, and the colour is that of its mirror reflection in daylight. They and ε are means over polarisations. The film is free-standing and has that mean ε, and the sunlight is AM1.5G. The sphere is far smaller than the wavelength, and a value for a range is a mean over photon energy.", "r²SCAN puts the filled d bands of Cu too high, so any transitions from them begin too low, in a true metal by some tenths of an eV.", "The lowest plasmon is taken as the first energy at which ε₁ rises through zero with an ε₂ under 2, or under 5 if that zero is sharp. The strongest peak of energy loss can lie far higher. Over 8 eV ε₁ often grazes zero, so the plasmon can be many eV wide, and another zero could have counted. Its energy hasn't been tested against measurement.", "The remaining notes are on the crystal's structure and ground state.", "The crystal's structure is within 0.1 Å of space group C2/m."], "caution": "The crystal's structure or ground state is in some doubt; see the notes after the results.", "structure": {"cell": {"a": 4.099, "b": 6.34, "c": 8.46, "alpha": 66.66, "beta": 61.24, "gamma": 71.29}, "sites": [["Cu", "2i", 0.1703, 0.3322, 0.4142], ["Zn", "2i", 0.171, 0.1279, 0.0156], ["Ga", "2i", 0.1549, 0.7298, 0.2311], ["Ga", "2i", 0.1775, 0.9326, 0.6067], ["Ga", "2i", 0.1763, 0.5291, 0.8095]], "relaxed_in": "r²SCAN", "starting_structure": "a calculated one from the Alexandria database"}, "values": {"unscreened_plasma_energy_of_free_electrons_eV": 5.8, "least_unscreened_plasma_energy_over_polarisations_eV": 5.13, "polarisation_of_plasmon_and_onset": "in the direction in which the crystal conducts best", "lowest_plasmon_eV": 13.95, "interband_onset_eV": null, "reflectance_percent": {"450 nm": 55, "550 nm": 48, "633 nm": 42, "650 nm": 42}, "permittivity_at_633_nm": {"ε1": 11, "ε2": 15}, "interband_ε2": {"0.5 eV": 35, "0.75 eV": 16, "1 eV": 11, "1.25 eV": 11, "1.5 eV": 10, "2 eV": 15, "3 eV": 22, "5 eV": 6.8}, "colour_CIELAB": {"L*": 75, "a*": -2, "b*": -8, "C*": 8}, "sunlight_absorbed_by_an_opaque_piece_percent": 43, "daylight_through_a_10_nm_film_percent": 20, "width_of_hyperbolic_range_eV": 0.0, "absorption_of_a_small_sphere_in_water_um2_per_um3": {"400 to 700 nm": 9.1, "700 to 1350 nm": 9.1}, "mean_interband_ε2_from_800_to_2500_nm": 15}, "ground_state": {"method": "r²SCAN", "program": "dft", "energy_above_hull_meV_per_atom": 48, "magnetic_order": "none"}, "notes_on_the_results": {"notes": ["The free electrons' plasma energy is 5.80 eV (6.6 nearly perpendicular to the ac plane, 5.6 along a and 5.1 at 30° from c). The plasmon is given for light polarised in the direction in which the crystal conducts best. That polarisation's ε₁ first rises through zero at 1.45 eV, but with an ε₂ of 12 that is too damped to count as a plasmon. The lowest zero that is sharp, or has little loss, is the plasmon at 13.95 eV.", "Up to 8 eV, the mean ε₂ of the transitions between bands has a local peak of 30 at 2.5 eV. For light polarised in the direction in which the crystal conducts best, the ε₂ of the transitions between bands is already over 1 at 0.3 eV, the lowest energy that is looked at, so no onset is given. A clear window, in which it stays under 1 just above the plasmon, is looked for only where the plasmon lies under 5 eV.", "At 633 nm, by axis, ε is 5.9 + 12i at 22° from c, 7.0 + 9.8i at 13° from a and 21 + 23i at 37° from b. Depending on the polarisation, the reflectance runs from 36 to 52%, a contrast of 16 points.", "Between 0.5 and 5 eV, a small sphere of it in water absorbs with its most prominent peak at 1.49 eV, where its cross-section for each volume is 13 μm² per μm³ and ε is −2.4 + 10i for the polarisation that absorbs most. By 5 eV that cross-section has risen further, to 61. The sphere's plasmon needs ε₁ near −3.5 and a small ε₂.", "From 2.52 eV to 3.43 eV, ε₁ is negative for one polarisation and positive for another, and that is the widest of several such stretches. But to count as hyperbolic it has to be larger in size than ε₂ in both, and no such range is 0.05 eV wide. Within that stretch it comes nearest at 2.74 eV, where ε is −25 + 41i at 39° from b and 9.9 + 17i along a.", "The remaining notes are on the crystal's structure and ground state.", "The crystal's relaxation moved far from the starting structure."]}, "run_times": {"this_property": ["r²SCAN single point with independent-particle optics (10 atoms, 378 k-points, 124 bands, k·p interpolation between the k-points): 49 s on 16 vCPUs (AMD EPYC)."]}}